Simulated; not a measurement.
{"formula": "C30H28CuN8O6S2", "space_group": "P-1", "property": "band gap", "method": {"name": "HSE06, without phonons or spin–orbit coupling", "program": "dft", "known_error": "In our tests on nine magnetic oxides of copper, HSE06's gap was always wider than the measured one, by 1.4 eV on average."}, "notes": ["Excitations within a partly filled d shell can absorb light far below this gap.", "Coordinates of k are in the reciprocal axes of the conventional cell.", "The remaining notes are on the crystal's structure and ground state.", "r²SCAN+rVV10 can choose the wrong magnetic order, or give one to a crystal that really has none."], "caution": "The crystal's structure or ground state is in some doubt; see the notes after the results.", "values": {"band_gap_eV": 2.7, "gap_type": "direct", "valence_top_at": "zone-boundary point k = (0, 0.5, 0)", "conduction_bottom_at": "zone-boundary point k = (0, 0.5, 0)", "least_direct_gap_eV": 2.7, "sizes_of_the_largest_moments_within_atomic_spheres_μB": {"Cu": 0.74}}, "structure": {"cell": {"a": 7.052, "b": 9.852, "c": 12.492, "alpha": 101.95, "beta": 106.86, "gamma": 106.79}, "sites": [["Cu", "1a", 0, 0, 0], ["C", "2i", 0.0098, 0.9836, 0.2335], ["C", "2i", 0.0237, 0.3352, 0.5238], ["C", "2i", 0.0128, 0.6548, 0.1295], ["C", "2i", 0.0373, 0.5014, 0.9487], ["C", "2i", 0.071, 0.0528, 0.683], ["C", "2i", 0.0761, 0.7057, 0.7173], ["C", "2i", 0.1357, 0.3561, 0.3612], ["C", "2i", 0.1854, 0.3757, 0.4812], ["C", "2i", 0.1862, 0.729, 0.5566], ["C", "2i", 0.2398, 0.7507, 0.6767], ["C", "2i", 0.2903, 0.106, 0.7118], ["C", "2i", 0.3283, 0.0814, 0.9028], ["C", "2i", 0.3435, 0.3121, 0.1403], ["C", "2i", 0.3405, 0.8318, 0.1316], ["C", "2i", 0.4219, 0.1178, 0.8237], ["O", "2i", 0.2468, 0.8726, 0.0516], ["O", "2i", 0.3205, 0.7129, 0.4089], ["O", "2i", 0.47, 0.1304, 0.4181], ["N", "2i", 0.118, 0.0339, 0.8753], ["N", "2i", 0.2236, 0.1876, 0.1125], ["N", "2i", 0.2414, 0.7406, 0.1808], ["N", "2i", 0.3571, 0.7737, 0.5131], ["H", "2i", 0.0393, 0.9622, 0.4035], ["H", "2i", 0.0375, 0.4386, 0.1037], ["H", "2i", 0.0459, 0.3509, 0.7991], ["H", "2i", 0.0586, 0.3533, 0.617], ["H", "2i", 0.0629, 0.2854, 0.922], ["H", "2i", 0.1139, 0.7207, 0.8105], ["H", "2i", 0.1793, 0.0274, 0.2525], ["H", "2i", 0.2103, 0.5605, 0.9808], ["H", "2i", 0.2624, 0.3898, 0.3284], ["H", "2i", 0.35, 0.4235, 0.5428], ["H", "2i", 0.3299, 0.7018, 0.2368], ["H", "2i", 0.3572, 0.1341, 0.6474], ["H", "2i", 0.4058, 0.7996, 0.7356], ["H", "2i", 0.4254, 0.0918, 0.9909], ["S", "2i", 0.4884, 0.5182, 0.8176]], "relaxed_in": "r²SCAN+rVV10", "starting_structure": "a measured one from the Crystallography Open Database"}, "ground_state": {"method": "r²SCAN+rVV10", "program": "dft", "energy_above_hull_meV_per_atom": 301, "band_gap_eV": 1.65, "magnetic_order": "ferromagnetic", "kind_of_order_is_decided_in_this_method": false}, "notes_on_the_results": {"notes": ["Both edges belong to the majority spin.", "The remaining notes are on the crystal's structure and ground state.", "The crystal's relaxation moved far from the starting structure.", "Its volume ends 7% smaller than in the measured structure from which it began. The calculation leaves out thermal and zero-point expansion.", "The magnetic order is undecided, since the lowest states are too close to rank with confidence. The spins lie 7.1 Å or more apart and hardly couple, so they would be paramagnetic at all but the lowest temperatures."]}, "run_times": {"this_property": ["HSE06 single point with band energies (75 atoms, 12 k-points, bands at 7 k-points, spin-polarised): 83 s on 32 vCPUs (Intel Xeon)."]}}